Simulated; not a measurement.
{"formula": "Sr2CePtO6", "space_group": "C2/m", "property": "electric field gradients and quadrupole couplings", "method": {"name": "r²SCAN", "program": "dft", "known_error": "In our tests on 74 crystals, 83 quadrupole couplings of various elements lay typically 10% from the measured ones, and within 25% four times in five, though small ones can be far off."}, "notes": ["The gradients are for atoms at rest. Vzz is the tensor's principal value of largest size. A coupling is the size of eQVzz/h, for the isotope's tabulated quadrupole moment Q (Stone, IAEA, INDC(NDS)-0833, 2021). A site's number counts its element's sites in the structure's order.", "Spin–orbit coupling is left out, which can move the gradients at and beside Ce and Pt. In our tests it moved some heavy elements' by next to nothing, and Bi's in Bi₂Se₃ by over half.", "The remaining notes are on the crystal's structure and ground state.", "In our tests on compounds of Rh, Ir, Pd, Pt or Au with oxygen or a halogen, the gap in r²SCAN was typically 30 to 50% narrower than HSE06's, which may itself be too wide.", "With spin–orbit coupling a gap in r²SCAN is usually too narrow, so it needn't be nearer the real one than the gap without."], "values": {"sites": {"Sr": {"Vzz_1e21_V_per_m2": -4.08, "asymmetry": 0.59, "isotope": "87Sr", "quadrupole_coupling_size_MHz": 30.1, "highest_NQR_line_MHz": 4.87}, "Ce": {"Vzz_1e21_V_per_m2": -3.55, "asymmetry": 0.4}, "Pt": {"Vzz_1e21_V_per_m2": null}, "O1": {"Vzz_1e21_V_per_m2": 10.0, "asymmetry": 0.18, "Vzz_axis": "towards a neighbouring Pt", "isotope": "17O", "quadrupole_coupling_size_MHz": 6.19, "highest_NQR_line_MHz": 1.85}, "O2": {"Vzz_1e21_V_per_m2": 9.69, "asymmetry": 0.08, "Vzz_axis": "towards a neighbouring Pt", "isotope": "17O", "quadrupole_coupling_size_MHz": 6.0, "highest_NQR_line_MHz": 1.8}}}, "structure": {"cell": {"a": 10.041, "b": 5.819, "c": 5.914, "beta": 125}, "sites": [["Sr", "4i", 0.2456, 0, 0.7338], ["Ce", "2a", 0, 0, 0], ["Pt", "2d", 0, 0.5, 0.5], ["O", "4i", 0.2632, 0, 0.1808], ["O", "8j", 0.0455, 0.2599, 0.3088]], "relaxed_in": "r²SCAN", "starting_structure": "a calculated one, made by putting other elements into a structure from the Materials Project or the Crystallography Open Database and relaxing it with the learned potential PET-OMat"}, "ground_state": {"method": "r²SCAN", "program": "dft", "energy_above_hull_meV_per_atom": 6, "magnetic_order": "none"}, "notes_on_the_results": {"notes": ["In 10²¹ V/m², Vzz comes out as +0.77 (asymmetry 0.03) at Pt. That isn't given as a value, since it's what is left of large parts that cancel, on which our codes have disagreed.", "By Löwdin's projections, O1's p orbital along the axis of Vzz holds 1.47 electrons, and the two across it 1.72 each on average; O2's p orbital along the axis of Vzz holds 1.47 electrons, and the two across it 1.72 each on average. These counts move charge from anions to cations, so they compare only between sites with like neighbours, and to about 0.03 electron. In our tests such counts followed large changes of a gradient, but not always those of about 10%.", "The remaining notes are on the crystal's structure and ground state.", "The crystal lies 6 meV per atom above another structure of this formula, one from Alexandria in space group P2_1/c."]}, "run_times": {"this_property": ["r²SCAN single point with electric field gradients (10 atoms, 300 k-points): 44 s on 4 vCPUs (Intel Xeon).", "r²SCAN single point (10 atoms, 300 k-points): 44 s on 4 vCPUs (Intel Xeon).", "Together these used 5.9 vCPU-minutes."]}}